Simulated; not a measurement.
{"formula": "Ba2IrSi", "space_group": "P-3m1", "property": "orbital make-up of the electronic states", "method": {"name": "r²SCAN, with Löwdin's projections of the states", "program": "our DFT code", "known_error": "In our tests on 61 crystals, our DFT code and VASP agreed within 0.05 eV on a centre and 1 point on a share nine times in ten, but another choice of orbitals often changes a share by 10 to 60% of itself, and typically moves a centre by 0.1 eV, or by 0.3 for an early metal's d and 0.7 for a metal's p."}, "notes": ["Our DFT code projects the states on free atoms' orbitals, made orthogonal by Löwdin's method, and our own script averages over energy, so counts and shares are approximate.", "A shell's centre is the mean energy of the middle 80% of its filled states, over all its element's atoms, and its marks are the means around their 10% and 90% points. Its count includes its share of the bonds, so a formally empty shell has one too.", "Energies are from the Fermi level, and states are counted down to −12 eV, or −17 for Ba 5p and Si 3p. A shell may have gaps between its marks, so its centre is a mean and needn't be a level. Weight in a distant band can pull a mark far out, and the centre too.", "Densities of states are of both spins, and are converged to about 5%, except beside narrow peaks and in dips. Those at the Fermi level are averaged over about 0.1 eV, so beside a steep edge they take in its tail.", "The rest of the states lies in shells that aren't named, such as most elements' outer s, or in no orbital, as between the atoms. Most metals' empty p shells aren't projected on, so their neighbours' counts and shares take in part of that weight.", "The empty d shell of Ba is projected on for the shares, and not for the counts.", "The d shell of Ba is wide enough to take in part of the neighbours' states, so its weight at the Fermi level can be too high.", "These states are calculated without spin–orbit coupling, which would split Ba 5p and Ir 5d."], "values": {"filled_shells": {"Ba 5p": {"electrons_per_atom": 6.0, "centre_eV": -14.2, "lower_mark_eV": -14.6, "upper_mark_eV": -13.8}, "Ir 5d": {"electrons_per_atom": 8.5, "centre_eV": -2.49, "lower_mark_eV": -3.9, "upper_mark_eV": -1.6}, "Si 3p": {"electrons_per_atom": 3.5, "centre_eV": -2.54, "lower_mark_eV": -5.0, "upper_mark_eV": -0.7}}, "states_at_the_fermi_level_per_eV_per_atom": 0.43, "mean_states_per_eV_per_atom_in_ranges_from_the_fermi_level": {"−1.5 to 0 eV": 0.48, "−0.3 to 0 eV": 0.43, "0 to 0.3 eV": 0.49, "0 to 1.5 eV": 0.74}, "shares_at_the_fermi_level_percent": {"Ba 5d": 48, "Ir 5d": 18, "Si 3p": 14, "the rest": 20}, "states_at_the_fermi_level_per_eV_per_atom_of_its_element": {"Ba 5d": 0.4, "Ir 5d": 0.31, "Si 3p": 0.24}}, "structure": {"cell": {"a": 5.556, "c": 4.625}, "sites": [["Ba", "2d", "1/3", "2/3", 0.2252], ["Ir", "1a", 0, 0, 0], ["Si", "1b", 0, 0, 0.5]], "relaxed_in": "r²SCAN", "starting_structure": "a calculated one from the Alexandria database"}, "ground_state": {"method": "r²SCAN", "program": "our DFT code", "energy_above_hull_meV_per_atom": 60, "magnetic_order": "none"}, "notes_on_the_results": {"notes": ["Within 1.5 eV of the Fermi level the density of states, per eV and atom and averaged over about 0.1 eV, is highest (1.33) at +1.10 eV. Within 1.5 eV of the Fermi level it is lowest (0.29) at +0.45 eV."]}, "run_times": {"this_property": ["Our DFT code, r²SCAN single point with density of states, 2 runs (4 atoms, 8×8×8 k-mesh, 14×14×14 k-mesh for the density of states): 57 to 58 s each on 4 vCPUs (Intel Xeon).", "Of these, the runs added for the analysis of the shells (methods run: r²SCAN) used 3.8 vCPU-minutes.", "Of these, the runs added for the analysis of the Fermi level (methods run: r²SCAN) used 3.9 vCPU-minutes.", "A calculation may also rest on runs that weren't added for it."]}}